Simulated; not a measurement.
{"formula": "CsLiGd2O4", "space_group": "Cmcm", "property": "band gap and magnetic moments under pressure", "method": {"name": "r²SCAN, from cells of slightly less and more volume with the shape and atoms relaxed, at 0 K", "program": "dft", "known_error": "In our tests of r²SCAN on nine mostly stiff crystals without moments, the gap's dE/d ln V was on average 1.0 eV from the measured one and its dE/dP 7 meV per GPa, though a soft crystal's error per GPa can be many times that, and those tests say nothing of a magnet's slopes."}, "notes": ["The remaining notes are on the crystal's structure and ground state.", "The gap in r²SCAN is typically 20 to 30% too narrow, by our tests.", "r²SCAN can choose the wrong magnetic order, or give one to a crystal that really has none."], "values": {"gap_slope_with_pressure_meV_per_GPa": -18.5, "gap_slope_with_log_volume_eV": 1.72, "least_direct_gap_slope_with_log_volume_eV": 1.72, "log_moment_slope_with_log_volume": 0.02, "hydrostatic_bulk_modulus_GPa": 92.7}, "structure": {"cell": {"a": 3.55, "b": 12.047, "c": 11.811}, "sites": [["Cs", "4c", 0, 0.0987, 0.25], ["Li", "4c", 0, 0.8167, 0.25], ["Gd", "8f", 0, 0.3652, 0.0577], ["O", "4a", 0, 0, 0], ["O", "4c", 0, 0.3895, 0.25], ["O", "8f", 0, 0.2466, 0.5974]], "relaxed_in": "r²SCAN", "starting_structure": "a guess, made by putting other elements into another crystal's structure, and relaxing or resizing it with learned potentials"}, "ground_state": {"method": "r²SCAN", "program": "dft", "energy_above_hull_meV_per_atom": 0, "band_gap_eV": 3.86, "magnetic_order": "antiferromagnetic"}, "notes_on_the_results": {"notes": ["With 2% less and more volume (steps of 0.02 in ln V), and the shape and atoms relaxed, in the same magnetic order, the pressure changes by +1.94 and −1.77 GPa, which is a bulk modulus of 92.7 GPa. Each 1% of volume changes a by 0.32%, b by 0.37% and c by 0.31%.", "The r²SCAN gap changes by −37 meV when squeezed and by +32 meV when stretched, so dE/d ln V is 1.72 eV and dE/dP is −18.5 meV per GPa.", "The gap stays direct, so the least direct gap has nearly the same slope.", "The integral of the spin density's size, which is 1.77 μB per atom, changes by −0.04% when squeezed and by +0.04% when stretched, so d ln m/d ln V is 0.02."]}, "run_times": {"this_property": ["r²SCAN relaxation in a fixed cell, 6 runs (16 atoms, 180 k-points, spin-polarised): from 19 s (2 steps) to 37 s (5 steps) on 16 vCPUs (AMD EPYC), summing to 2.9 min.", "r²SCAN single point with band energies, 3 runs (16 atoms, 180 k-points, bands at 33 k-points, spin-polarised): 14 to 38 s each on 16 vCPUs, summing to 74 s.", "Together these used 66 vCPU-minutes."]}}